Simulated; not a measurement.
{"step": "Si2H6* → 2 SiH3*", "covered_by": "O*, 9 in the cell, or 8.0 a nm²", "face": "Mo(110)", "about": "Part of a network of reactions for the thermal atomic layer deposition of Mo on itself. The slab was cut from the crystal at rev-vdW-DF2's lattice (a = 3.149 Å), and is 6.7 Å thick, with its lowest 50% of atoms held. In rev-vdW-DF2's tests of this slab with Cl, CO and an adatom, a finer k-mesh than the energies' moved an energy of adsorption by up to 0.03 eV (1.5%), a wider cell (where the site was the same) by 0.02 eV (0.8%), and more held layers by 0.02 eV (0.9%), where the percentages are of those energies' mean size. ", "method": "Plane-wave PAW DFT in our DFT code. rev-vdW-DF2 made the structures and vibrations, from starts that learned potentials proposed, and r²SCAN+rVV10, optB88-vdW and RPBE are single points on those structures. optB88-vdW is close kin to rev-vdW-DF2, so their agreement shows little. RPBE has no dispersion, so it binds large fragments too weakly, to the slab and to each other. A star marks what is adsorbed. Energies are electronic, with no zero-point energy unless they say so. PET-MAD ran with D3 dispersion. The slab is Mo64, with its lowest 32 atoms held, in a cell of 1.12 nm² by 22.5 Å, with a dipole correction. Its k-mesh is 2×2 shifted for structures and 3×3 for energies, which are extrapolated from a Gaussian smearing of 0.2 eV. Each energy had a search for lower electronic states. rev-vdW-DF2's also tested for a magnet, and the other methods have spin only where it found one. In a bond or a structure the slab's atoms are marked (s) and the layer's (l), and z is from the slab's highest atom under the layer alone. Atoms count as bonded within 1.22 times the sum of their covalent radii plus 0.1 Å, and hollows of different stacking aren't told apart. Wavenumbers are with the slab held still, so by the reduced mass the stretch of a bond to one of its atoms is too low, by up to about half where that atom is much the lighter. The layer is held still too, so the stretch of a heavy atom's bond to one of its light atoms can be several times too low. The layer's copies are spectators, and whatever the equation names is added to them. Every structure has that same count, which stay whole on the slab but are arranged anew, and its energy is taken against the layer alone, as its own search arranged it, which needn't be the lowest way. What is added can squeeze the spectators into the rest of a small cell, which can cost more than on a wide face at this coverage. Only a metal atom that is added, bare or in a complex, may bond to spectators, and not if one of its ligands is their like. Any other bond to one counts as another species, and so as another step. Whether such a layer would form, or last at a process's temperature, isn't tested here. Each reactant and product is at its lowest found, in a cell of its own with the whole layer. But Si2H6* was sought by landing the free molecule, so a lower form may lie behind a barrier. A path may pass through such a form, and the values still count from the given one.", "the_layer_alone_in_rev-vdW-DF2": {"copies_by_their_bonds": {"O to 3 Mo": 9}}, "search": "The learned potential PET-MAD began 36 scans and 80 guesses with the bonds half made, tried tops in 64 further arrangements of the spectators, and refined the lowest. DFT tried 2 of its lowest paths, and a lower one may exist. Moves between sites, of the spectators too, are taken to be faster than the step.", "known_errors": ["Against 15 barriers of small molecules on Ru, Rh, Ir and NiAl, derived from measurements (three are those of functionals that match molecular beams, one of them RPBE), the mean absolute error was 0.41 eV (46% of the mean size) in rev-vdW-DF2, 0.50 (55%) in r²SCAN+rVV10, 0.35 (39%) in optB88-vdW and 0.16 (18%) in RPBE. On average rev-vdW-DF2 put the 7 from the gas 0.56 eV (77%) too low, the 5 splittings on the surface 0.29 eV (31%) too low and the 3 recombinations 0.28 eV (22%) too high. In rev-vdW-DF2, 29 differences between them of over 0.2 eV (0.87 on average) were 58% off, and 86% had the right sign. So rev-vdW-DF2 missed our pass mark (0.2 eV and 25%, with differences under 50% off and 85% right in sign). RPBE met it. Trends between faces are barely tested. No measured case had a halogen, a precursor or a large ligand, or was on Mo or a silicide.", "That check is of clean faces. Among spectators only two values were checked, water's binding among O on Ru and CO's barrier to burning among O on Rh (with 0.44 of a layer, against the measured 0.5), and the mean absolute error was 0.18 eV (20% of the mean size) in rev-vdW-DF2, 0.33 (37%) in r²SCAN+rVV10, 0.18 (21%) in optB88-vdW and 0.27 (30%) in RPBE. These are too few for a pass.", "A lower arrangement may exist. A fragment that is no step's reactant has seldom had such a start.", "Of 161 random states and tops on covered faces, a search twice as long from another seed found one lower by over 0.1 eV for 29 (18%), by 1.12 eV at most, and only a higher one for 25. It found one for 1 of the 2 that had none.", "In 14 random cases with no spin in the narrower cells, VASP's r²SCAN+rVV10 gave the saddles' heights over their two ends within 0.008 eV of this program's on average (1.0% of their mean size), and 0.04 eV at worst."], "outcome": "The top is a saddle that was converged on DFT's forces, with a negative curvature along its mode. DFT relaxations from its two sides gave the structures before and after it. Those could stop at 0.05 eV/Å, so either may be a shelf and no true minimum.", "top_above_the_reactants_eV": {"covered": {"rev-vdW-DF2": 0.55, "r²SCAN+rVV10": 0.65, "optB88-vdW": 0.44, "RPBE": 0.52, "range": "0.21 eV, 39% of their mean size (0.21 eV without RPBE)"}}, "top_above_the_free_molecule_eV": {"covered": {"rev-vdW-DF2": -1.77, "r²SCAN+rVV10": -2.01, "optB88-vdW": -1.47, "RPBE": -0.55, "range": "1.46 eV, 101% of their mean size (0.54 eV without RPBE)", "signs": "agree"}}, "top_above_the_products_eV": {"covered": {"rev-vdW-DF2": 0.94, "r²SCAN+rVV10": 1.02, "optB88-vdW": 0.76, "RPBE": 0.95, "range": "0.26 eV, 28% of their mean size (0.26 eV without RPBE)"}}, "entrance": "PET-MAD pressed the molecule through the layer onto the slab and lifted it off in several ways, and DFT relaxed only the highest point of the lowest one or two, with the height of its centre held and springs that keep its bonds from stretching far, which can raise it. A point whose layer then moved by over 0.8 Å is passed over, so the easiest way in may be lower. It lay 2.7 Å from the slab, and at -0.31 eV against the free molecule in rev-vdW-DF2. So no clear barrier over the gas was seen, but the potential may hide one further in.", "rates": {"about": "By transition-state theory, at kT/h over the highest in free energy of the top and the two sides, with no tunnelling, diffusion or count of equivalent paths. Where two fragments meet, a constant is per site, and is to be multiplied by both coverages. The adsorbate's atoms vibrate harmonically on a rigid slab, with imaginary modes and those under 50 cm⁻¹ raised to that, which understates the entropy of what is loosely bound. They leave out the layer's own vibrations and the entropy of its arrangements.", "°C": [200, 300, 400], "forward": {"rev-vdW-DF2_zero_point_change_to_the_top_eV": 0.0, "rev-vdW-DF2_prefactor_over_the_top_at_300_°C_per_s": "8.6e+12", "log10_rate_constant_per_s": {"rev-vdW-DF2": [7.0, 8.1, 8.8], "r²SCAN+rVV10": [5.9, 7.2, 8.1], "optB88-vdW": [8.1, 9.0, 9.6], "RPBE": [7.4, 8.4, 9.1], "range": [2.2, 1.8, 1.5], "range_without_RPBE": [2.2, 1.8, 1.5]}}, "backward": {"rev-vdW-DF2_zero_point_change_to_the_top_eV": 0.04, "rev-vdW-DF2_prefactor_over_the_top_at_300_°C_per_s": "8.4e+12", "log10_rate_constant_per_s": {"rev-vdW-DF2": [2.4, 4.3, 5.6], "r²SCAN+rVV10": [1.6, 3.6, 5.0], "optB88-vdW": [4.4, 5.9, 6.9], "RPBE": [2.3, 4.2, 5.5], "range": [2.8, 2.3, 1.9], "range_without_RPBE": [2.8, 2.3, 1.9]}}, "from_the_gas": {"about": "Of an ideal gas that is trapped at every collision, and then either leaves or takes this step, on 15 sites a nm². It assumes a free way to where the path begins, which may be a ready hole in the layer, so the real chance may be orders of magnitude lower.", "collisions_per_site_and_s_at_10_Pa": [10000.0, 9300.0, 8600.0], "log10_chance_per_collision_if_the_way_in_is_free": {"rev-vdW-DF2": [0.0, 0.0, 0.0], "r²SCAN+rVV10": [0.0, 0.0, 0.0], "optB88-vdW": [0.0, 0.0, 0.0], "RPBE": [-0.1, -0.6, -1.1], "range": [0.1, 0.6, 1.1], "range_without_RPBE": [0.0, 0.0, 0.0]}}}, "in_rev-vdW-DF2": {"apart": {"Si2H6*": "Si to 3 Mo (×2); H to 1 Mo (×4)", "SiH3*": "Si to 3 Mo; H to 1 Mo (×2)"}, "along_the_path": {"before": {"eV_against_the_top_on_the_structures_mesh": -0.54, "parting_Si1–Si5_Å": 2.85, "bonded": "Si to 3 Mo; H to 1 Mo (×3); Si to 2 Mo"}, "top": {"eV_against_the_top_on_the_structures_mesh": 0.0, "parting_Si1–Si5_Å": 3.44, "bonded": "Si to 3 Mo (×2); H to 1 Mo (×3)"}, "after": {"eV_against_the_top_on_the_structures_mesh": -0.2, "parting_Si1–Si5_Å": 4.07, "bonded": "Si to 3 Mo (×2); H to 1 Mo (×3)"}}, "at_the_top": {"bonds_to_the_slab_Å": {"Si1–Mo(s)": [2.52, 2.55, 2.65], "H2–Mo(s)": [1.88], "H3–Mo(s)": [1.94], "Si5–Mo(s)": [2.52, 2.71, 3.14], "H8–Mo(s)": [1.95]}, "own_bonds_Å": {"Si1–H2": 1.66, "Si1–H3": 1.6, "Si1–H4": 1.49, "Si5–H6": 1.5, "Si5–H7": 1.5, "Si5–H8": 1.61}, "bader_charge_e": -0.5, "bader_charges_e": {"Si1": 1.39, "H2": -0.56, "H3": -0.57, "H4": -0.6, "Si5": 1.65, "H6": -0.6, "H7": -0.64, "H8": -0.58}, "work_function_eV": {"the_layer_alone": 5.43, "with_it": 5.29}, "wavenumbers_cm-1": "122i 132 170 222 284 318 325 388 399 496 541 557 616 656 922 1153 1195 1246 1443 1573 1631 2103 2123 2150", "to_the_nearest_spectators_Å": ["H3–O(l) 2.34", "H8–O(l) 2.50", "H2–O(l) 2.58"], "structure_Å": "Si1 0.00 0.00 1.78; H2 1.56 0.53 1.57; H3 0.10 -1.60 1.77; H4 -0.07 0.24 3.25; Si5 -3.41 -0.31 2.05; H6 -4.17 -1.30 2.89; H7 -2.51 0.40 3.02; H8 -4.48 0.84 1.69; Mo(s) -0.58 -1.84 -0.03; Mo(s) -1.46 0.68 -0.19; Mo(s) 1.27 0.70 -0.27; Mo(s) -3.35 -1.88 -0.14; Mo(s) -4.09 0.60 -0.20; O(l) -0.95 -3.57 1.06; O(l) -6.41 2.27 1.00; O(l) 3.57 -1.00 1.04"}}, "doubts": ["Some of these results are doubtful; see the notes after them."], "notes_on_the_results": {"doubts": ["In rev-vdW-DF2 2 of 6 starts of Si2H6* didn't stay as they were. The lowest of those became SiH3SiH2* + H*, 0.58 eV above the given state, which may be short-lived.", "On PET-MAD 33 of 56 starts of Si2H6* broke up, so it may split where it reaches the slab, as most of those starts put it in a ready hole in the layer. Its state is only the lowest that stayed whole.", "In rev-vdW-DF2 1 of 5 starts of SiH3* didn't stay as they were. The lowest of those became SiH2* + H*, 0.15 eV above the given state, which may be short-lived."]}, "run_times": ["a search for a fragment's layers with the learned potential PET-MAD (89 atoms): 1,288 s on 16 vCPUs (AMD EPYC).", "anneals by molecular dynamics, and relaxations with a learned potential, and not DFT (73 atoms): 126 s on one shared H100.", "relaxations with a learned potential, and not DFT (73 atoms): 1 s on one shared H100.", "rev-vdW-DF2 relaxation of a slab in our DFT code, 5 runs (73 atoms): 36 to 61 s each on 16 vCPUs (AMD EPYC).", "rev-vdW-DF2 single point on a slab in our DFT code, with a search for lower electronic states, 3 runs (73 to 81 atoms): 18 to 626 s each on 16 vCPUs (AMD EPYC, Intel Xeon).", "a search for a fragment's poses with the learned potential PET-MAD (72 atoms): 119 s on 16 vCPUs (AMD EPYC).", "a search for a fragment's poses among spectators with the learned potential PET-MAD (81 atoms): 454 s on 16 vCPUs (Intel Xeon).", "a search for a step's saddles with the learned potential PET-MAD (81 atoms): 3,620 s on 16 vCPUs (AMD EPYC).", "rev-vdW-DF2 search for a saddle and its ends in our DFT code, with the learned potential PET-MAD choosing the steps (81 atoms): 537 s on 16 vCPUs (AMD EPYC).", "r²SCAN+rVV10 single point on a slab in our DFT code, with a search for lower electronic states, 2 runs (73 to 81 atoms): 95 to 367 s each on 16 vCPUs (AMD EPYC, Intel Xeon).", "optB88-vdW single point on a slab in our DFT code, with a search for lower electronic states, 2 runs (73 to 81 atoms): 36 to 46 s each on 16 vCPUs (AMD EPYC).", "RPBE single point on a slab in our DFT code, with a search for lower electronic states, 2 runs (73 to 81 atoms): 32 to 33 s each on 16 vCPUs (AMD EPYC).", "rev-vdW-DF2 force constants of an adsorbate by finite differences in our DFT code, 2 runs (81 atoms): 286 to 393 s each on 16 vCPUs (AMD EPYC)."]}